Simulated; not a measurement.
{"formula": "AgPuSnCl6", "space_group": "P-31c", "property": "Mössbauer parameters", "of": {"nucleus": "119Sn"}, "method": {"name": "r²SCAN", "program": "dft", "known_error": "In our tests its isomer shifts missed 27 measured ones by 0.12 mm/s on average, and its splittings were typically a quarter off, and too large for tin(II)."}, "notes": ["The parameters are for atoms at rest. Velocities are for the γ ray of 23.87 keV. They are calculated without the U, on the structure and in the magnetic order that r²SCAN+U gave. The splitting has the sign of eQVzz, for the excited level's tabulated quadrupole moment Q of −132 mb (Stone, IAEA, INDC(NDS)-0833, 2021).", "The hyperfine field rests on the calculated magnetic order, leaves out its orbital and dipolar parts, and isn't given as a value. At Sb in Pd₂MnSb it was 15% too large (Phys. Rev. C 13, OSTI 7362589).", "The isomer shift is against CaSnO₃ or SnO₂, from the density at the nucleus by a straight line that is fitted to the measured shifts of 27 sites. How well it ranks similar crystals hasn't been tested.", "Spin–orbit coupling is left out, which can move the gradients at and beside Pu and Sn. In our tests it moved some heavy elements' by next to nothing, and Bi's in Bi₂Se₃ by over half.", "The gradients are those of the magnetic state, whose order, uneven filling of the orbitals or slight distortion can give a site a gradient or an asymmetry that the structure's symmetry forbids.", "The remaining notes are on the crystal's structure and ground state.", "r²SCAN+U can choose the wrong magnetic order, or give one to a crystal that really has none."], "caution": "The crystal's structure or ground state is in some doubt; see the notes after the results.", "values": {"sites": {"Sn": {"isomer_shift_mm_per_s": 4.36, "quadrupole_splitting_mm_per_s": 0.05, "Vzz_1e21_V_per_m2": -0.56, "asymmetry": 0.31, "Vzz_axis": "towards a neighbouring Cl", "contact_hyperfine_field_T": null}}}, "structure": {"cell": {"a": 6.873, "c": 12.689}, "sites": [["Ag", "2c", "1/3", "2/3", 0.25], ["Pu", "2d", "2/3", "1/3", 0.25], ["Sn", "2b", 0, 0, 0], ["Cl", "12i", 0.0011, 0.3422, 0.6272]], "relaxed_in": "r²SCAN+U (U = 1 eV on Pu)", "starting_structure": "a calculated one from the Alexandria database"}, "ground_state": {"method": "r²SCAN+U", "program": "dft", "energy_above_hull_meV_per_atom": 41, "magnetic_order": "ferromagnetic", "kind_of_order_is_decided_in_this_method": false}, "notes_on_the_results": {"notes": ["At Sn the calculation gives a contact hyperfine field of −7.7 T, counted as positive along the crystal's net spin moment.", "By Löwdin's projections, Sn's valence shell holds 1.94 s and 1.24 p electrons, of which the p orbital along the axis of Vzz holds 0.42 electrons, and the two across it 0.41 each on average. These counts move charge from anions to cations, so they compare only between sites with like neighbours, and to about 0.03 electron. In our tests an imbalance of under 0.2 electron followed the gradient poorly. In a few test crystals an s electron was worth about +3.6 mm/s of shift, and a p electron −0.4.", "The remaining notes are on the crystal's structure and ground state.", "The ground state's moments on plutonium are the spins alone, without the orbital moments that spin–orbit coupling brings. The real moments on plutonium, and their order, may be quite different, or they may vanish.", "The magnetic order is undecided, since the lowest states are too close to rank with confidence.", "The gap depends on the order: in r²SCAN+U and on the same k-points, another state, with opposed spins and no net moment, has a gap that is 0.12 eV wider.", "An order of the f orbitals strains the crystal by up to 0.5%, which is averaged out in the structure that is given.", "The electrons with a U may settle in several states, and this is the lowest that a search found in this cell."]}, "run_times": {"this_property": ["r²SCAN single point (18 atoms, 16 k-points, spin-polarised): 1.8 min on 4 vCPUs (Intel Xeon).", "r²SCAN single point, 2 runs (18 atoms, 75 k-points, spin-polarised): 51 to 86 s each on 16 vCPUs (Intel Xeon).", "r²SCAN single point with electric field gradients (18 atoms, 75 k-points, spin-polarised): 68 s on 16 vCPUs (Intel Xeon).", "Together these used 62 vCPU-minutes."]}}